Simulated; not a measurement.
{"formula": "Y2Ga3", "space_group": "Cmcm", "property": "Bader charges", "method": {"name": "r²SCAN, with Bader's analysis of the density", "program": "our DFT code", "known_error": "In our tests on over 100 crystals, our DFT code's and VASP's mean charges of an element differed by 0.01 e in the median, and by about 0.3 e at most, in perchlorates, where our DFT code's match a calculation with all the electrons."}, "notes": ["Sites are numbered by element in the order of the structure's list, and are given only where an element's atoms differ by 0.05 e or more.", "A Bader charge is not an oxidation state: in a salt it's usually smaller, and in an alloy it also counts how the atoms share the space.", "Our own script averages the atoms' charges, and gives any maximum of the density on a bond between two like atoms of a non-metal or metalloid to those atoms.", "Electrons between the atoms, as in an electride, count as an atom's unless the density has a maximum there."], "caution": "The crystal's structure or ground state is in some doubt; see the notes after the results.", "values": {"mean_charges_e": {"Y": 1.61, "Ga": -1.07}, "charges_of_unlike_sites_e": {"Y1": 1.66, "Y2": 1.56, "Ga1": -0.98, "Ga2": -0.81, "Ga3": -1.42}, "mean_basin_volumes_Å3": {"Y": 17.5, "Ga": 25.2}}, "structure": {"cell": {"a": 4.208, "b": 25.459, "c": 4.127}, "sites": [["Y", "4c", 0, 0.0726, 0.25], ["Y", "4c", 0, 0.7965, 0.25], ["Ga", "4c", 0, 0.3811, 0.25], ["Ga", "4c", 0, 0.4761, 0.25], ["Ga", "4c", 0, 0.6746, 0.25]], "relaxed_in": "r²SCAN", "starting_structure": "a calculated one, made by putting other elements into a structure from the Materials Project or the Crystallography Open Database and relaxing it with the learned potential PET-OMat"}, "ground_state": {"method": "r²SCAN", "program": "our DFT code", "energy_above_hull_meV_per_atom": 0, "magnetic_order": "ferromagnetic", "kind_of_order_is_decided_in_this_method": false}, "notes_on_the_results": {"notes": ["The remaining notes are on the crystal's structure and ground state.", "The magnetic order is undecided, since a rougher run with opposed spins, which are slight within the atomic spheres, ended near or below parallel spins and wasn't followed up. DFT often gives a metal weak moments that the real one lacks, so this one's may not be real."]}, "run_times": {"this_property": ["Our DFT code, r²SCAN single point with Bader charges (10 atoms, 384 k-points, spin-polarised): 42 s on 16 vCPUs (AMD EPYC)."]}}